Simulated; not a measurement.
{"formula": "Zn4MnS5", "space_group": "Cm", "property": "electric field gradients and quadrupole couplings", "method": {"name": "r²SCAN", "program": "dft", "known_error": "In our tests on 74 crystals, none a known magnet or with a U, 83 quadrupole couplings lay typically 10% from the measured ones, but small ones can be far off, and in four salts with nearly degenerate d orbitals Fe's Mössbauer splittings were mostly 1.6 to 3 times too large."}, "notes": ["The gradients are for atoms at rest. Vzz is the tensor's principal value of largest size. A coupling is the size of eQVzz/h, for the isotope's tabulated quadrupole moment Q (Stone, IAEA, INDC(NDS)-0833, 2021). A site's number counts its element's sites in the structure's order.", "The gradients are those of the magnetic state, whose order, uneven filling of the orbitals or slight distortion can give a site a gradient or an asymmetry that the structure's symmetry forbids. Where it makes a site's atoms differ, the largest is given. An NQR line leaves out the hyperfine field of that order, which would split it.", "The remaining notes are on the crystal's structure and ground state.", "r²SCAN can choose the wrong magnetic order, or give one to a crystal that really has none."], "caution": "Some of these results are doubtful; see the notes after them.", "structure": {"cell": {"a": 33.246, "b": 3.819, "c": 6.291, "beta": 89.92}, "sites": [["Zn", "2a", 0, 0, 0], ["Zn", "2a", 0.0651, 0, 0.5], ["Zn", "2a", 0.1962, 0, -0.0018], ["Zn", "2a", 0.2638, 0, 0.4979], ["Zn", "2a", 0.466, 0, 0.4991], ["Zn", "2a", 0.5981, 0, -0.0008], ["Zn", "2a", 0.6644, 0, 0.4994], ["Zn", "2a", 0.865, 0, 0.4975], ["Mn", "2a", 0.3995, 0, 0.9984], ["Mn", "2a", 0.7969, 0, 0.9974], ["S", "2a", 0.0658, 0, 0.1271], ["S", "2a", 0.1975, 0, 0.6257], ["S", "2a", 0.2619, 0, 0.127], ["S", "2a", 0.3989, 0, 0.6158], ["S", "2a", 0.4676, 0, 0.1274], ["S", "2a", 0.5981, 0, 0.6263], ["S", "2a", 0.6639, 0, 0.1264], ["S", "2a", 0.798, 0, 0.615], ["S", "2a", 0.8646, 0, 0.1271], ["S", "2a", 0.9988, 0, 0.6271]], "relaxed_in": "r²SCAN", "starting_structure": "a calculated one from the Materials Project"}, "values": {"sites": {"Zn1": {"Vzz_1e21_V_per_m2": 0.39, "asymmetry": 0.6, "isotope": "67Zn", "quadrupole_coupling_size_MHz": 1.15, "highest_NQR_line_MHz": 0.326}, "Zn2": {"Vzz_1e21_V_per_m2": 0.101, "asymmetry": 0.91, "isotope": "67Zn", "quadrupole_coupling_size_MHz": 0.297, "highest_NQR_line_MHz": 0.08}, "Zn3": {"Vzz_1e21_V_per_m2": 0.31, "asymmetry": 0.95, "isotope": "67Zn", "quadrupole_coupling_size_MHz": 0.901, "highest_NQR_line_MHz": 0.24}, "Zn4": {"Vzz_1e21_V_per_m2": -0.189, "asymmetry": 0.51, "isotope": "67Zn", "quadrupole_coupling_size_MHz": 0.558, "highest_NQR_line_MHz": 0.16}, "Zn5": {"Vzz_1e21_V_per_m2": 0.151, "asymmetry": 0.84, "isotope": "67Zn", "quadrupole_coupling_size_MHz": 0.446, "highest_NQR_line_MHz": 0.121}, "Zn6": {"Vzz_1e21_V_per_m2": 0.22, "asymmetry": 0.39, "isotope": "67Zn", "quadrupole_coupling_size_MHz": 0.66, "highest_NQR_line_MHz": 0.193}, "Zn7": {"Vzz_1e21_V_per_m2": -0.059, "asymmetry": 0.31, "isotope": "67Zn", "quadrupole_coupling_size_MHz": 0.175, "highest_NQR_line_MHz": 0.052}, "Zn8": {"Vzz_1e21_V_per_m2": 0.29, "asymmetry": 0.54, "isotope": "67Zn", "quadrupole_coupling_size_MHz": 0.857, "highest_NQR_line_MHz": 0.245}, "Mn1": {"Vzz_1e21_V_per_m2": -0.51, "asymmetry": 0.68, "Vzz_axis": "at 30° to its shortest bond (to S)", "isotope": "55Mn", "quadrupole_coupling_size_MHz": 4.04, "highest_NQR_line_MHz": 1.13}, "Mn2": {"Vzz_1e21_V_per_m2": -0.61, "asymmetry": 0.62, "Vzz_axis": "at 51° to its shortest bond (to S)", "isotope": "55Mn", "quadrupole_coupling_size_MHz": 4.86, "highest_NQR_line_MHz": 1.37}, "S1": {"Vzz_1e21_V_per_m2": 0.72, "asymmetry": 0.73, "isotope": "33S", "quadrupole_coupling_size_MHz": 1.21, "highest_NQR_line_MHz": 0.655}, "S2": {"Vzz_1e21_V_per_m2": 0.35, "asymmetry": 0.23, "isotope": "33S", "quadrupole_coupling_size_MHz": 0.587, "highest_NQR_line_MHz": 0.296}, "S3": {"Vzz_1e21_V_per_m2": -2.74, "asymmetry": 0.99, "isotope": "33S", "quadrupole_coupling_size_MHz": 4.59, "highest_NQR_line_MHz": 2.65}, "S4": {"Vzz_1e21_V_per_m2": -2.9, "asymmetry": 0.11, "isotope": "33S", "quadrupole_coupling_size_MHz": 4.87, "highest_NQR_line_MHz": 2.44}, "S5": {"Vzz_1e21_V_per_m2": -2.85, "asymmetry": 0.17, "isotope": "33S", "quadrupole_coupling_size_MHz": 4.78, "highest_NQR_line_MHz": 2.4}, "S6": {"Vzz_1e21_V_per_m2": 0.37, "asymmetry": 0.07, "isotope": "33S", "quadrupole_coupling_size_MHz": 0.622, "highest_NQR_line_MHz": 0.311}, "S7": {"Vzz_1e21_V_per_m2": -0.74, "asymmetry": 0.96, "isotope": "33S", "quadrupole_coupling_size_MHz": 1.24, "highest_NQR_line_MHz": 0.711}, "S8": {"Vzz_1e21_V_per_m2": -2.95, "asymmetry": 0.15, "isotope": "33S", "quadrupole_coupling_size_MHz": 4.95, "highest_NQR_line_MHz": 2.48}, "S9": {"Vzz_1e21_V_per_m2": 2.44, "asymmetry": 0.2, "isotope": "33S", "quadrupole_coupling_size_MHz": 4.1, "highest_NQR_line_MHz": 2.07}, "S10": {"Vzz_1e21_V_per_m2": 0.35, "asymmetry": 0.15, "isotope": "33S", "quadrupole_coupling_size_MHz": 0.595, "highest_NQR_line_MHz": 0.299}}}, "ground_state": {"method": "r²SCAN", "program": "dft", "energy_above_hull_meV_per_atom": 10, "magnetic_order": "antiferromagnetic"}, "notes_on_the_results": {"notes": ["By Löwdin's projections, Mn1's d orbitals hold 5.37 electrons, and dxy + dx²−y² − (dxz + dyz)/2 − dz² is −0.02, with z along the axis of Vzz; Mn2's d orbitals hold 5.37 electrons, and dxy + dx²−y² − (dxz + dyz)/2 − dz² is −0.01, with z along the axis of Vzz. These counts move charge from anions to cations, so they compare only between sites with like neighbours, and to about 0.03 electron. A positive imbalance makes Vzz more positive, but uneven p orbitals, which aren't counted, often outweigh it.", "Where the asymmetry is near 1, Vzz's sign and axis say little.", "The remaining notes are on the crystal's structure and ground state.", "In its magnetic order, a distortion shifts atoms by up to 0.02 Å, which is averaged out in the structure that is given.", "Without a U, the gap in r²SCAN of a compound with moments on an open d shell can be several times too narrow."]}, "run_times": {"this_property": ["r²SCAN single point with electric field gradients (40 atoms, 50 k-points, spin-polarised): 2.2 min on 16 vCPUs (Intel Xeon).", "r²SCAN single point (40 atoms, 50 k-points, spin-polarised): 4.1 min on 16 vCPUs (Intel Xeon).", "Together these used 1.7 vCPU-hours."]}}